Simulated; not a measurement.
{"formula": "BaPd2Zn2", "space_group": "I4/mmm", "property": "electric field gradients and quadrupole couplings", "method": {"name": "r²SCAN", "program": "our DFT code", "known_error": "In our tests on 74 crystals, 83 quadrupole couplings of various elements lay typically 10% from the measured ones, and within 25% four times in five, though small ones can be far off."}, "notes": ["The gradients are for atoms at rest. Vzz is the tensor's principal value of largest size. A coupling is the size of eQVzz/h, for the isotope's tabulated quadrupole moment Q (Stone, IAEA, INDC(NDS)-0833, 2021).", "The gradient at Pd is what is left of large parts that cancel. In our repeats of gradients over 0.3 × 10²¹ V/m² that passed our other checks, our DFT code's and VASP's sizes differed by over a quarter at 3 of 36 sites of Pd and 12 of 55 of Pt."], "caution": "Some of these results are doubtful; see the notes after them.", "structure": {"cell": {"a": 4.428, "c": 10.81}, "sites": [["Ba", "2a", 0, 0, 0], ["Pd", "4e", 0, 0, 0.3702], ["Zn", "4d", 0, 0.5, 0.25]], "relaxed_in": "r²SCAN", "starting_structure": "a calculated one from the Open Quantum Materials Database"}, "values": {"sites": {"Ba": {"Vzz_1e21_V_per_m2": 0.33, "asymmetry": 0.0, "isotope": "137Ba", "quadrupole_coupling_size_MHz": 1.86, "highest_NQR_line_MHz": 0.931}, "Pd": {"Vzz_1e21_V_per_m2": -5.69, "asymmetry": 0.0, "isotope": "105Pd", "quadrupole_coupling_size_MHz": 90.8, "highest_NQR_line_MHz": 27.2}, "Zn": {"Vzz_1e21_V_per_m2": 2.95, "asymmetry": 0.0, "Vzz_axis": "along c", "isotope": "67Zn", "quadrupole_coupling_size_MHz": 8.69, "highest_NQR_line_MHz": 2.61}}}, "ground_state": {"method": "r²SCAN", "program": "our DFT code", "energy_above_hull_meV_per_atom": 58, "magnetic_order": "none"}, "notes_on_the_results": {"notes": ["At Ba and Pd, a coarser mesh of k-points may change the gradient by up to a quarter, or by 0.04 × 10²¹ V/m² where it is small.", "The remaining notes are on the crystal's structure and ground state.", "Another structure of this formula, one from Alexandria in space group Fddd, lies 23 meV per atom below the crystal."]}, "run_times": {"this_property": ["Our DFT code, r²SCAN single point with electric field gradients, 2 runs (5 atoms): 31 s (1,728 k-points) and 58 s (4,000 k-points) on 4 vCPUs (Intel Xeon)."]}}